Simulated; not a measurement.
{"formula": "Na2Li8U11W2O44", "space_group": "P-1", "property": "refractive index and optical absorption", "method": {"name": "r²SCAN by independent particles, moved to HSE06's gap, without excitons, local fields, phonons or spin–orbit coupling", "program": "dft", "known_error": "In our tests on 54 crystals with direct gaps over 1.2 eV, it missed the refractive index measured below the gap by 3% on average, while Abbe numbers were about a quarter too high, and absorption near the edge was often only half the measured."}, "notes": ["The onsets share the error of HSE06's gap.", "Coordinates of k are in the reciprocal axes of the conventional cell.", "The remaining notes are on the crystal's structure and ground state.", "Where empty 5f levels set the gap, that in r²SCAN can be far narrower than a hybrid functional's, and we haven't tested it against measurement.", "With spin–orbit coupling a gap in r²SCAN is usually too narrow, so it needn't be nearer the real one than the gap without."], "caution": "Some of these results are doubtful; see the notes after them.", "values": {"refractive_index_at_long_wavelengths": 2.05, "electronic_permittivity": 4.19, "refractive_index_at_589_nm": 2.11, "refractive_index_at_589_nm_by_polarisation": {"at 28° from a": 2.08, "at 58° from b": 2.12, "at 32° from b": 2.13}, "birefringence_at_long_wavelengths": 0.058, "birefringence_at_589_nm": 0.053, "abbe_number": 22, "onset_of_direct_absorption_at_1_per_μm_eV": 3.8, "onset_above_band_gap_eV": 0.51, "onset_of_direct_absorption_at_10_per_μm_eV": 4.23, "direct_absorption_at_589_nm_per_μm": 0, "efficiency_of_an_ideal_solar_cell_0.5_μm_thick_by_direct_absorption_percent": 0.5}, "structure": {"cell": {"a": 6.942, "b": 11.235, "c": 12.112, "alpha": 99.46, "beta": 106.24, "gamma": 90.15}, "sites": [["Na", "2i", 0.4915, 0.1963, 0.0065], ["Li", "2i", 0.0141, 0.644, 0.9803], ["Li", "2i", 0.2292, 0.3796, 0.5155], ["Li", "2i", 0.2931, 0.7706, 0.489], ["Li", "2i", 0.318, 0.0694, 0.5008], ["U", "1a", 0, 0, 0], ["U", "2i", 0.1941, 0.6443, 0.7197], ["U", "2i", 0.2062, 0.2696, 0.7334], ["U", "2i", 0.2796, 0.8561, 0.2406], ["U", "2i", 0.2885, 0.2185, 0.2553], ["U", "2i", 0.3035, 0.5437, 0.2776], ["W", "2i", 0.2163, 0.9573, 0.7235], ["O", "2i", 0.0244, 0.8365, 0.7218], ["O", "2i", 0.0283, 0.0786, 0.7269], ["O", "2i", 0.1376, 0.7121, 0.309], ["O", "2i", 0.1383, 0.5066, 0.1262], ["O", "2i", 0.1487, 0.3887, 0.3278], ["O", "2i", 0.1477, 0.8083, 0.0802], ["O", "2i", 0.1611, 0.2222, 0.0973], ["O", "2i", 0.1639, 0.651, 0.5649], ["O", "2i", 0.195, 0.2146, 0.579], ["O", "2i", 0.1982, 0.4486, 0.6876], ["O", "2i", 0.2159, 0.0264, 0.1756], ["O", "2i", 0.212, 0.9932, 0.937], ["O", "2i", 0.2153, 0.935, 0.5779], ["O", "2i", 0.2239, 0.6559, 0.877], ["O", "2i", 0.2313, 0.3102, 0.889], ["O", "2i", 0.4002, 0.9178, 0.3976], ["O", "2i", 0.4091, 0.1939, 0.4058], ["O", "2i", 0.408, 0.8448, 0.7824], ["O", "2i", 0.4119, 0.0895, 0.7881], ["O", "2i", 0.4545, 0.6938, 0.228], ["O", "2i", 0.4664, 0.5908, 0.4265], ["O", "2i", 0.4719, 0.3788, 0.2521]], "relaxed_in": "r²SCAN", "starting_structure": "a calculated one from the Materials Project"}, "ground_state": {"method": "r²SCAN", "program": "dft", "energy_above_hull_meV_per_atom": 0, "magnetic_order": "none"}, "notes_on_the_results": {"notes": ["Every transition is moved up by 1.65 eV, which makes the least direct gap 3.30 eV, as in HSE06. That is also its band gap, to within 0.02 eV.", "The transition across r²SCAN's least direct gap, at the zone-boundary point k = (0, 0.5, −0.5), is forbidden or nearly so: its Kane energy 2|p|²/m is under 0.01 eV. The first transition at that point whose mean Kane energy is 1 eV or more lies 1.12 eV higher.", "Direct absorption that is under 1 per μm, but can still matter in a thick piece, begins at the least direct gap of 3.30 eV.", "Some polarisation reaches 1 per μm at 3.73 eV, and at 3.84 eV all of them do, a spread of 0.12 eV. The first polarisation lies along b and the last nearly perpendicular to the ab plane, 90° apart.", "Up to 10 eV, the mean ε₂, smoothed by 0.1 eV, has peaks of 3.5 at 4.7 eV and 3.3 at 7.6 eV.", "The shift exceeds the gap that it corrects, so the strength of the absorption near the edge is uncertain. With an empty 5f shell, the real absorption can begin far under HSE06's gap. UO₃'s begins about 1 eV under it (Wei et al., Chem. Sci. 16, 6744, 2025), and uranyl salts absorb from 2.5 eV (Skrodzki et al., Sci. Rep. 8, 11629, 2018), though our HSE06 gives UO₂F₂ a gap of 5.0 eV. If p, d or f levels of uranium and W form a band edge, spin–orbit coupling mixes them, which can brighten a weak or forbidden transition, though not one that parity forbids, and can shrink the spread between polarisations. r²SCAN misplaces the f levels of uranium, so the transitions from or to them are unreliable.", "Spin–orbit coupling, which is left out, narrows the least direct gap by 0.39 eV, and may move the onsets by as much. A solar cell's efficiency could be far from this one.", "A uranyl group also absorbs light from about 2.5 eV (Skrodzki et al., 2018, Sci. Rep. 8, 11629), by an excitation within the group, which a band gap leaves out.", "The remaining notes are on the crystal's structure and ground state.", "The ground state's band edges weren't searched for again with spin–orbit coupling, so its gap with that may be too wide."]}, "run_times": {"this_property": ["HSE06 single point with band energies (67 atoms, 8 k-points, bands at 4 k-points): 11 min on 32 vCPUs (AMD EPYC).", "r²SCAN single point with independent-particle optics (67 atoms, 24 k-points, 12-point k-mesh for the optics, 579 bands, k·p interpolation between the k-points): 2.8 min on 16 vCPUs (AMD EPYC).", "r²SCAN single point with independent-particle optics (67 atoms, 24 k-points, 1 k-point for the optics, 235 empty bands): 2.0 min on 16 vCPUs (AMD EPYC).", "Together these used 7.4 vCPU-hours."]}}